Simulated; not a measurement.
{"formula": "Ag2Au2Zn5", "space_group": "C2/m", "property": "Mössbauer parameters", "of": {"nucleus": "197Au"}, "method": {"name": "r²SCAN", "program": "dft", "known_error": "Those of linear gold(I) were 11 to 38% too small, and those of square-planar gold(III) up to 1.9 mm/s off, most of all where the measured one is near zero."}, "notes": ["Spin–orbit coupling is left out, which can move the gradients at and beside Au. In our tests it moved some heavy elements' by next to nothing, and Bi's in Bi₂Se₃ by over half."], "structure": {"cell": {"a": 22.697, "b": 4.379, "c": 2.879, "beta": 93.83}, "sites": [["Ag", "4i", 0.1086, 0, 0.6646], ["Au", "4i", 0.3324, 0, 0.7996], ["Zn", "2a", 0, 0, 0], ["Zn", "4i", 0.2312, 0, 0.2417], ["Zn", "4i", 0.4469, 0, 0.7721]], "relaxed_in": "r²SCAN", "starting_structure": "a calculated one from the Alexandria database"}, "values": {"sites": {"Au": {"isomer_shift_mm_per_s": null, "quadrupole_splitting_mm_per_s": -0.54, "Vzz_1e21_V_per_m2": -5.03, "asymmetry": 0.25, "Vzz_axis": "towards a neighbouring Zn"}}}, "ground_state": {"method": "r²SCAN", "program": "dft", "energy_above_hull_meV_per_atom": 68, "magnetic_order": "none"}, "notes_on_the_results": {"notes": ["The parameters are for atoms at rest. Velocities are for the γ ray of 77.3 keV. The splitting has the sign of eQVzz, for the ground level's tabulated quadrupole moment Q of +547 mb (Stone, IAEA, INDC(NDS)-0833, 2021).", "At Au the isomer shift comes out as +2.25 mm/s.", "At Au, a coarser mesh of k-points changes the quadrupole splitting by 0.04 mm/s.", "By Löwdin's projections in the DFT code, Au's d orbitals hold 9.78 electrons, and dxy + dx²−y² − (dxz + dyz)/2 − dz² is +0.02, with z along the axis of Vzz. These counts move charge from anions to cations, so they compare only between sites with like neighbours, and to about 0.03 electron. A positive imbalance makes Vzz more positive, but uneven p orbitals, which aren't counted, often outweigh it.", "The isomer shift is against a source in Pt, from the density at the nucleus by a straight line that is fitted to the measured shifts of 12 sites. It misses those by nearly a fifth of their range, so the shift isn't given as a value.", "The remaining notes are on the crystal's structure and ground state.", "The crystal's relaxation began in space group P-1 with 9 atoms in the primitive cell, and ended within 0.03 Å of the higher symmetry of space group C2/m."]}, "run_times": {"this_property": ["r²SCAN single point with electric field gradients (9 atoms, 2,880 k-points): 80 s on 16 vCPUs (Intel Xeon).", "r²SCAN single point with electric field gradients on a coarser k-mesh as a check (9 atoms, 1,440 k-points): 2.3 min on 16 vCPUs (Intel Xeon).", "r²SCAN single point (9 atoms, 720 k-points): 32 s on 16 vCPUs (AMD EPYC).", "Together these used 66 vCPU-minutes."]}}